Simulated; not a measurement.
{"formula": "GaSnBrCl2", "space_group": "P2_1/m", "property": "refractive index and optical absorption", "method": {"name": "r²SCAN+rVV10 by independent particles, moved to HSE06's gap, without excitons, local fields, phonons or spin–orbit coupling", "program": "dft", "known_error": "In our tests on 54 crystals with direct gaps over 1.2 eV, it missed the refractive index measured below the gap by 3% on average, while Abbe numbers were about a quarter too high, and absorption near the edge was often only half the measured."}, "notes": ["Local fields would lower the index and the absorption most for light polarised perpendicular to its chains.", "The onsets share the error of HSE06's gap. In our tests on 31 oxides and halides of Zn, Cd, Ga, In, Ge, Sn or Sb, HSE06's gap was nearly always narrower than the measured one, by 0.55 eV on average.", "If this is a halide perovskite, its gap with the coupling is far too narrow: in our tests by 0.5 eV with germanium, and in static cubic cells by 1.1 to 2.1 with tin and 1.5 with lead.", "Coordinates of k are in the reciprocal axes of the conventional cell.", "The remaining notes are on the crystal's structure and ground state.", "The gap of a halide in r²SCAN+rVV10 is typically 25 to 35% too narrow, by our tests."], "caution": "Some of these results are doubtful; see the notes after them.", "values": {"refractive_index_at_long_wavelengths": 2.09, "electronic_permittivity": 4.36, "refractive_index_at_589_nm": 2.19, "refractive_index_at_589_nm_by_polarisation": {"at 47° from a": 2.13, "along b": 2.2, "at 31° from c": 2.23}, "birefringence_at_long_wavelengths": 0.075, "birefringence_at_589_nm": 0.096, "abbe_number": 14, "onset_of_direct_absorption_at_1_per_μm_eV": 3.77, "onset_above_band_gap_eV": 0.27, "onset_of_direct_absorption_at_10_per_μm_eV": 4.03, "direct_absorption_at_589_nm_per_μm": 0, "efficiency_of_an_ideal_solar_cell_0.5_μm_thick_by_direct_absorption_percent": 0.6}, "structure": {"cell": {"a": 8.065, "b": 4.109, "c": 10.173, "beta": 105.63}, "sites": [["Ga", "2e", 0.2254, 0.25, 0.5051], ["Sn", "2e", 0.745, 0.25, 0.0331], ["Br", "2e", 0.1827, 0.25, 0.1433], ["Cl", "2e", 0.4391, 0.25, 0.8526], ["Cl", "2e", 0.8936, 0.25, 0.3683]], "relaxed_in": "r²SCAN+rVV10", "starting_structure": "a calculated one from the Alexandria database"}, "ground_state": {"method": "r²SCAN+rVV10", "program": "dft", "energy_above_hull_meV_per_atom": 136, "magnetic_order": "none"}, "notes_on_the_results": {"notes": ["Every transition is moved up by 0.49 eV, which makes the least direct gap 3.58 eV, as in HSE06. The band gap in HSE06 is 3.50 eV, and without phonons nothing is absorbed between the two.", "The transition across r²SCAN+rVV10's least direct gap, at the zone-boundary point k = (0, 0, 0.5), is weak: its Kane energy 2|p|²/m is 0.44 eV, as a mean over polarisations. The first transition at that point whose mean Kane energy is 1 eV or more lies 0.99 eV higher.", "Some polarisation reaches 1 per μm at 3.59 eV, and at 3.98 eV all of them do, a spread of 0.39 eV. The first polarisation lies at 16° from a and the last along b, 90° apart.", "Up to 11 eV, the mean ε₂, smoothed by 0.1 eV, has a peak of 7.9 at 5.9 eV.", "Spin–orbit coupling, which is left out, narrows the least direct gap by 0.06 eV, and may move the onsets by as much."]}, "run_times": {"this_property": ["HSE06 single point with band energies (10 atoms, 18 k-points, bands at 9 k-points): 19 s on 16 vCPUs (Intel Xeon).", "r²SCAN+rVV10 single point with independent-particle optics (10 atoms, 60 k-points, 30-point k-mesh for the optics, 105 bands, k·p interpolation between the k-points): 43 s on 4 vCPUs (Intel Xeon).", "r²SCAN+rVV10 single point with independent-particle optics (10 atoms, 60 k-points, 1 k-point for the optics, 24 empty bands): 20 s on 4 vCPUs (AMD EPYC).", "Together these used 9.3 vCPU-minutes."]}}